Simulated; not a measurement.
{"material": "amorphous SiO₂/largely crystalline HfO₂ with an oxide layer of 75% Ti and 25% W", "family": "dipole layers between amorphous silica and largely crystalline hafnia", "design": {"dopant": "W", "codopant": "Ti", "share": 75}, "added_cations_1e14_per_cm2": {"Ti": 5.44, "W": 1.81}, "method": "Learned potentials made this structure. NEP89 quenched the two films, and PET-MAD relaxed them, and then, with every mass set to 25 u, melted the middle of the stack at 5000 K, held it at 3200 K for 4.5 ps, cooled it to 1400 K in 9 ps and then to 100 K, and relaxed it. r²SCAN at 500 eV (PAW, Γ point, dipole correction) then relaxed it for up to 12 steps, towards 0.12 eV/Å. Atoms tagged 0 stayed where the potentials put them, and those tagged 2 moved as one body. The undoped stacks' and crystalline oxides' values were calculated beforehand in the DFT code, with the same PAW files. A threshold shift is the vacuum step of a blank, which is the same stack with a layer of HfO₂, less this stack's.", "check_against_measurements": "This method missed its check: for six elements, differences between mean shifts were 0.32 V off, where 0.25 was allowed and predicting no change gives 0.44. That supports a large change's direction, and not its size. The other quantities are unchecked. Measured with Ti alone, in other stacks: about +0.25 V for 1 nm of its oxide (Maeng et al., Applied Physics Letters 96, 082905, 2010). No measured shift was compared for W.", "limits": "There is no silicon channel, gate metal or fixed charge, and the layer was put at the interface by hand. The potentials have no explicit long-range electrostatics. PET-MAD's energies favour large dipoles more than r²SCAN's do, so it probably exaggerates differences between layers. The slab's free faces can set its gap. The melt's height is fixed by an assumed volume for each oxide, which the added thickness mostly repeats.", "note": "This is one small glass. Its step scatters from glass to glass by 0.6 to 1.2 V, depending on the layer, so only the mean of many is a prediction. A state's shares are as the DFT code divides it among the atoms, and another division would give other shares.", "zero_of_the_shifts": "The blank only adds HfO₂ to HfO₂, which should shift nothing, yet its vacuum step lies 0.26 ± 0.05 V from that of the stack with no layer, for an unknown cause. So the zero of these shifts is unsure by about that much, and those from the blank were mostly more negative than the measured ones. This layer's mean shift is negative from the blank and positive from the stack with no layer, so the calculation doesn't show which way it moves a threshold.", "threshold_shift_of_all_cells_V": {"mean": -0.244, "standard_error": 0.078, "cells": 125, "mean_from_the_stack_with_no_layer": 0.011}, "r2SCAN": {"vacuum_step_hafnia_less_silica_eV": 1.578, "slab_gap_eV": 1.713, "highest_filled_state_shares": {"O": 0.95, "Si": 0.0, "Hf": 0.05, "Ti": 0.0, "W": 0.0}, "lowest_empty_state_shares": {"O": 0.55, "Si": 0.45, "Hf": 0.0, "Ti": 0.0, "W": 0.0}, "threshold_shift_V": -3.419, "largest_force_left_eV_per_angstrom": 0.102, "dopants": {"Ti": {"effective_coordination_number": 4.08, "oxygen_bond_angstrom": 1.85, "share_of_its_oxygens_on_Si": 0.05, "share_of_its_oxygens_on_Hf": 0.55}, "W": {"effective_coordination_number": 4.4, "oxygen_bond_angstrom": 1.812, "share_of_its_oxygens_on_Si": 0.0, "share_of_its_oxygens_on_Hf": 0.33}}, "Si_O_Si_bridges": 47, "oxygens_on_one_Si": 1, "O_O_bonds": 0}, "structure_from_the_learned_potentials": {"cell_angstrom": [10.5, 10.5, 30.0], "elements": "O Si O Si O O Si Si O Si O Si O O O O Si O O O O Si Si O O O Si O O O O O Si O O O O Si O O O O Si O O Si Si Si O O O Si O O Si O O O O O O Si Si O O O O O Si Si Si Si O Hf O O Hf O O O Hf Hf O O O Hf O Hf O Hf O O Hf O O O O Hf O O O O O Hf Hf O O Hf Hf O O Hf Hf O Hf O O Hf O O O O O O O O Hf O Hf O Hf O O O O O O Hf O O O Hf Hf Hf O Ti Ti O O O O O O W Ti O O O O O O Ti O W O Ti O O O Ti", "tags": "00111000011111000101011110011001010101110110101111110011011000000000001111222222211212111121222212111111212122222222212111122221112212121111211111111111111111111111111111", "positions_angstrom": [[10.264, 2.8, 5.591], [2.263, 7.018, 7.136], [4.138, 5.74, 12.797], [7.651, 0.489, 12.185], [4.168, 7.299, 10.742], [3.798, 2.827, 8.381], [10.419, 5.594, 7.631], [8.931, 3.667, 6.1], [3.517, 6.931, 6.133], [4.837, 7.127, 12.219], [5.858, 1.986, 9.797], [4.658, 2.967, 9.691], [8.079, 4.546, 11.843], [4.738, 10.383, 10.868], [2.628, 7.058, 8.716], [5.298, 7.05, 7.956], [6.586, 6.3, 8.549], [8.269, 9.908, 14.676], [7.691, 7.498, 8.614], [6.444, 6.798, 12.222], [1.378, 5.684, 6.952], [0.054, 1.071, 12.273], [4.815, 10.179, 12.514], [8.842, 2.662, 9.99], [0.748, 0.366, 10.977], [4.754, 1.205, 6.439], [3.985, 2.627, 6.776], [7.36, 10.495, 10.615], [9.209, 0.181, 12.48], [5.816, 10.239, 8.41], [1.142, 0.468, 6.222], [4.542, 8.603, 12.853], [9.658, 3.0, 8.661], [3.782, 0.775, 13.115], [2.437, 2.69, 6.228], [5.331, 2.968, 14.796], [10.167, 6.987, 8.408], [7.45, 5.914, 11.292], [4.255, 3.961, 10.795], [6.342, 10.46, 12.968], [7.506, 3.908, 5.314], [1.612, 8.304, 10.724], [5.966, 0.303, 9.9], [3.308, 9.922, 7.532], [1.224, 1.135, 13.363], [5.055, 7.336, 6.369], [0.661, 9.506, 10.117], [9.075, 7.57, 9.466], [8.754, 6.74, 10.819], [7.507, 2.105, 12.189], [9.632, 8.976, 9.989], [3.238, 4.677, 11.95], [1.452, 8.335, 6.628], [1.031, 9.946, 8.628], [2.613, 7.078, 10.318], [3.543, 2.859, 17.439], [5.306, 8.948, 6.146], [2.233, 5.615, 11.042], [6.505, 5.567, 9.987], [5.923, 6.235, 5.504], [10.247, 4.506, 8.814], [1.723, 9.815, 7.206], [6.281, 4.722, 6.075], [6.855, 5.044, 7.564], [4.933, 3.802, 6.147], [8.547, 2.899, 7.483], [9.44, 5.187, 6.41], [0.447, 2.175, 8.076], [0.943, 2.064, 6.507], [4.836, 10.209, 7.104], [2.644, 1.875, 13.579], [8.641, 3.066, 11.565], [5.996, 5.3, 19.111], [2.042, 1.453, 17.086], [0.637, 6.334, 24.623], [0.632, 8.775, 24.684], [9.386, 2.388, 24.262], [2.383, 6.383, 22.664], [4.132, 6.332, 24.621], [2.384, 1.135, 22.68], [2.383, 7.629, 24.253], [4.376, 4.039, 18.997], [7.782, 2.056, 16.39], [9.383, 9.108, 22.871], [5.344, 4.402, 16.818], [5.886, 2.387, 24.262], [4.068, 0.013, 21.014], [5.851, 1.438, 20.507], [2.076, 8.185, 19.23], [2.402, 6.537, 20.538], [5.88, 6.387, 22.663], [2.784, 5.057, 15.471], [0.636, 4.97, 23.146], [2.384, 3.853, 22.865], [7.635, 8.776, 24.686], [0.634, 3.532, 24.681], [7.664, 2.549, 20.822], [9.384, 7.631, 24.254], [7.642, 0.008, 21.01], [4.115, 7.76, 20.713], [3.888, 8.142, 17.475], [7.65, 5.234, 21.025], [4.007, 2.55, 20.397], [9.361, 6.579, 20.595], [4.134, 10.222, 23.162], [0.733, 10.446, 20.965], [9.387, 6.383, 22.667], [0.633, 3.946, 19.283], [7.635, 10.223, 23.164], [5.886, 3.858, 22.867], [7.635, 1.09, 24.639], [2.384, 2.385, 24.262], [0.634, 10.222, 23.163], [9.388, 3.853, 22.863], [7.637, 4.97, 23.144], [0.637, 1.088, 24.639], [4.132, 8.774, 24.682], [9.387, 1.444, 20.602], [4.135, 1.088, 24.638], [2.793, 0.176, 18.705], [4.151, 5.252, 20.936], [10.093, 2.641, 12.15], [0.508, 2.625, 20.913], [5.885, 9.112, 22.875], [7.638, 3.532, 24.677], [5.885, 1.139, 22.68], [5.883, 7.63, 24.253], [2.419, 5.053, 19.035], [7.637, 9.248, 19.379], [9.199, 2.55, 18.755], [4.134, 4.969, 23.146], [2.383, 9.108, 22.871], [7.666, 7.752, 20.843], [9.385, 1.134, 22.681], [0.104, 0.958, 16.687], [7.632, 6.335, 24.617], [0.535, 7.774, 21.07], [2.373, 1.286, 20.495], [0.712, 5.28, 20.984], [5.855, 0.018, 19.128], [4.133, 3.531, 24.678], [7.661, 4.012, 19.335], [4.199, 9.207, 19.291], [5.896, 6.675, 20.557], [7.978, 4.661, 17.17], [0.501, 8.969, 19.712], [6.738, 3.473, 15.853], [7.91, 9.878, 17.352], [9.439, 5.106, 19.207], [10.156, 4.863, 14.757], [8.026, 7.219, 15.604], [2.84, 10.332, 16.011], [9.473, 8.042, 19.109], [8.776, 5.611, 15.838], [9.003, 1.078, 17.404], [7.629, 4.621, 14.705], [5.516, 9.1, 15.375], [5.992, 8.07, 19.02], [0.865, 3.672, 17.088], [10.308, 6.2, 16.8], [2.891, 7.73, 14.846], [7.41, 9.058, 15.754], [2.744, 3.334, 12.714], [3.773, 8.814, 15.847], [6.042, 2.777, 18.94], [1.032, 5.031, 16.001], [9.484, 0.05, 19.125], [2.677, 2.286, 15.128], [1.555, 2.182, 18.888], [3.964, 3.703, 15.813]]}, "structure_after_r2SCAN": {"cell_angstrom": [10.5, 10.5, 30.0], "elements": "O Si O Si O O Si Si O Si O Si O O O O Si O O O O Si Si O O O Si O O O O O Si O O O O Si O O O O Si O O Si Si Si O O O Si O O Si O O O O O O Si Si O O O O O Si Si Si Si O Hf O O Hf O O O Hf Hf O O O Hf O Hf O Hf O O Hf O O O O Hf O O O O O Hf Hf O O Hf Hf O O Hf Hf O Hf O O Hf O O O O O O O O Hf O Hf O Hf O O O O O O Hf O O O Hf Hf Hf O Ti Ti O O O O O O W Ti O O O O O O Ti O W O Ti O O O Ti", "tags": "00111000011111000101011110011001010101110110101111110011011000000000001111222222211212111121222212111111212122222222212111122221112212121111211111111111111111111111111111", "positions_angstrom": [[10.264, 2.8, 5.591], [2.263, 7.018, 7.136], [4.136, 5.733, 12.819], [7.672, 0.458, 12.207], [4.166, 7.295, 10.766], [3.798, 2.827, 8.381], [10.419, 5.594, 7.631], [8.931, 3.667, 6.1], [3.517, 6.931, 6.133], [4.833, 7.118, 12.256], [5.808, 1.947, 9.824], [4.617, 2.938, 9.726], [8.08, 4.522, 11.832], [4.755, 10.328, 10.9], [2.628, 7.058, 8.716], [5.298, 7.05, 7.956], [6.586, 6.3, 8.549], [8.372, 9.895, 14.829], [7.691, 7.498, 8.614], [6.439, 6.782, 12.218], [1.378, 5.684, 6.952], [0.086, 1.051, 12.333], [4.832, 10.163, 12.564], [8.863, 2.657, 9.994], [0.766, 0.338, 11.019], [4.754, 1.205, 6.439], [3.985, 2.627, 6.776], [7.375, 10.476, 10.623], [9.229, 0.163, 12.521], [5.816, 10.239, 8.41], [1.142, 0.468, 6.222], [4.549, 8.587, 12.898], [9.658, 3.0, 8.661], [3.815, 0.78, 13.138], [2.437, 2.69, 6.228], [5.562, 2.808, 15.004], [10.167, 6.987, 8.408], [7.446, 5.895, 11.302], [4.199, 3.934, 10.817], [6.376, 10.41, 12.987], [7.506, 3.908, 5.314], [1.607, 8.283, 10.713], [5.966, 0.272, 9.929], [3.308, 9.922, 7.532], [1.26, 1.137, 13.415], [5.055, 7.336, 6.369], [0.668, 9.5, 10.13], [9.073, 7.568, 9.474], [8.748, 6.723, 10.81], [7.521, 2.074, 12.182], [9.639, 8.971, 9.985], [3.221, 4.658, 12.015], [1.452, 8.335, 6.628], [1.031, 9.946, 8.628], [2.618, 7.057, 10.336], [3.783, 2.707, 17.645], [5.306, 8.948, 6.146], [2.231, 5.607, 11.071], [6.507, 5.566, 9.981], [5.923, 6.235, 5.504], [10.247, 4.506, 8.814], [1.723, 9.815, 7.206], [6.281, 4.722, 6.075], [6.855, 5.044, 7.564], [4.933, 3.802, 6.147], [8.547, 2.899, 7.483], [9.44, 5.187, 6.41], [0.447, 2.175, 8.076], [0.943, 2.064, 6.507], [4.836, 10.209, 7.104], [2.688, 1.864, 13.705], [8.658, 3.042, 11.584], [6.15, 5.125, 19.372], [2.265, 1.322, 17.362], [0.82, 6.159, 24.897], [0.815, 8.601, 24.959], [9.57, 2.213, 24.536], [2.566, 6.208, 22.939], [4.315, 6.158, 24.896], [2.567, 0.961, 22.955], [2.566, 7.454, 24.528], [4.534, 3.86, 19.33], [7.99, 1.965, 16.685], [9.566, 8.933, 23.146], [5.609, 4.286, 16.98], [6.069, 2.213, 24.536], [4.248, -0.162, 21.274], [6.044, 1.265, 20.784], [2.261, 7.981, 19.482], [2.585, 6.363, 20.819], [6.063, 6.212, 22.938], [3.028, 4.924, 15.698], [0.819, 4.796, 23.42], [2.567, 3.679, 23.139], [7.818, 8.601, 24.961], [0.817, 3.358, 24.955], [7.851, 2.398, 21.078], [9.567, 7.457, 24.529], [7.823, -0.156, 21.27], [4.295, 7.584, 20.974], [4.106, 8.062, 17.696], [7.824, 5.074, 21.28], [4.193, 2.373, 20.698], [9.538, 6.421, 20.873], [4.317, 10.048, 23.437], [0.911, 10.274, 21.216], [9.57, 6.209, 22.942], [0.807, 3.787, 19.558], [7.818, 10.049, 23.439], [6.068, 3.684, 23.142], [7.818, 0.916, 24.914], [2.568, 2.211, 24.537], [0.817, 10.048, 23.437], [9.571, 3.679, 23.137], [7.82, 4.795, 23.418], [0.82, 0.914, 24.913], [4.315, 8.599, 24.957], [9.563, 1.28, 20.885], [4.318, 0.913, 24.912], [2.966, 0.01, 18.953], [4.332, 5.072, 21.21], [10.111, 2.614, 12.156], [0.7, 2.438, 21.172], [6.068, 8.937, 23.149], [7.821, 3.358, 24.951], [6.068, 0.965, 22.955], [6.066, 7.455, 24.528], [2.604, 4.893, 19.307], [7.819, 9.086, 19.635], [9.417, 2.414, 19.028], [4.317, 4.795, 23.42], [2.566, 8.934, 23.146], [7.853, 7.599, 21.1], [9.568, 0.96, 22.956], [0.322, 0.834, 16.977], [7.815, 6.161, 24.892], [0.734, 7.598, 21.346], [2.549, 1.117, 20.774], [0.888, 5.101, 21.25], [6.041, -0.141, 19.389], [4.316, 3.356, 24.953], [7.832, 3.854, 19.591], [4.39, 9.043, 19.569], [6.083, 6.503, 20.828], [8.202, 4.606, 17.387], [0.705, 8.786, 19.988], [6.981, 3.361, 16.04], [8.108, 9.743, 17.561], [9.615, 4.964, 19.467], [10.414, 4.726, 14.999], [8.286, 7.13, 15.759], [3.117, 10.269, 16.212], [9.671, 7.891, 19.383], [9.017, 5.516, 16.061], [9.21, 0.946, 17.682], [7.897, 4.496, 14.892], [5.734, 8.967, 15.516], [6.175, 7.904, 19.294], [1.056, 3.56, 17.352], [10.543, 6.117, 16.991], [3.112, 7.647, 15.064], [7.627, 8.966, 15.94], [2.751, 3.325, 12.798], [4.008, 8.722, 16.064], [6.209, 2.617, 19.22], [1.278, 4.894, 16.25], [9.629, -0.083, 19.377], [2.797, 2.205, 15.253], [1.827, 2.08, 19.152], [4.217, 3.566, 16.047]]}, "run_times": ["melt and quench of 2 cells with the learned potential PET-MAD, 64 runs (170 atoms): 3,708 to 6,446 s each on 4 vCPUs (AMD EPYC).", "r²SCAN relaxation, 128 runs (170 atoms): 111 to 1,023 s each on 16 vCPUs (AMD EPYC, Intel Xeon).", "HSE06 single point, 4 runs (170 atoms): 633 to 946 s each on 16 vCPUs (AMD EPYC, Intel Xeon)."]}